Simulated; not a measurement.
{"formula": "Eu2Cd2As3", "space_group": "C2/m", "property": "magnetic moments under pressure", "method": {"name": "r²SCAN+rVV10, from cells of slightly less and more volume with the shape and atoms relaxed, at 0 K", "program": "dft", "known_error": "In our tests of r²SCAN on three strongly magnetic metals, the net moment's fall with pressure was within 12% of the measured one in two of them, but three times too small in YFe₂, and in 29 crystals whose d ln m/d ln V was 1 or more, another meta-GGA found no magnetic order in half, and typically differed by a factor of two in the rest."}, "notes": ["The remaining notes are on the crystal's structure and ground state.", "r²SCAN can make the volume of a compound of divalent Eu 5% too small."], "caution": "The crystal's structure or ground state is in some doubt; see the notes after the results.", "structure": {"cell": {"a": 16.051, "b": 4.386, "c": 12.2, "beta": 126.2}, "sites": [["Eu", "4i", 0.1041, 0, 0.4519], ["Eu", "4i", 0.23, 0, 0.8274], ["Cd", "4i", 0.0918, 0, 0.1606], ["Cd", "4i", 0.4517, 0, 0.1836], ["As", "4i", 0.1293, 0, 0.9744], ["As", "4i", 0.3378, 0, 0.6798], ["As", "4i", 0.4167, 0, 0.3791]], "relaxed_in": "r²SCAN+rVV10", "starting_structure": "a measured one from the Crystallography Open Database"}, "values": {"log_moment_slope_with_log_volume": 0.01, "hydrostatic_bulk_modulus_GPa": 54.5}, "ground_state": {"method": "r²SCAN+rVV10", "program": "dft", "energy_above_hull_meV_per_atom": 6, "magnetic_order": "ferromagnetic", "kind_of_order_is_decided_in_this_method": false}, "notes_on_the_results": {"notes": ["With 2% less and more volume (steps of 0.02 in ln V), and the shape and atoms relaxed, in the same magnetic order, the pressure changes by +1.14 and −1.04 GPa, which is a bulk modulus of 54.5 GPa. Each 1% of volume changes a by 0.39%, b by 0.28% and c by 0.30%, and the angles too.", "The integral of the spin density's size, which is 2.04 μB per atom, changes by −0.01% when squeezed and by +0.01% when stretched, so d ln m/d ln V is 0.01. The net moment changes by −0.001 and +0.001 μB per formula unit.", "The remaining notes are on the crystal's structure and ground state.", "The magnetic order is undecided, since the lowest states are too close to rank with confidence.", "r²SCAN puts europium's filled 4f states too high, which often closes a gap, and then makes its magnetic order unreliable. In that functional the crystal's electrons nearly fill whole bands, so the real one may well be a semiconductor.", "r²SCAN+rVV10 can choose the wrong magnetic order in a metal."]}, "run_times": {"this_property": ["r²SCAN+rVV10 relaxation in a fixed cell, 7 runs (14 atoms, 300 k-points, spin-polarised): from 61 s (2 steps) to 3.1 min (4 steps) on 16 vCPUs (Intel Xeon), summing to 16 min."]}}